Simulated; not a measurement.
{"formula": "Ga2S3", "space_group": "Cc", "property": "doping limits", "method": {"name": "r²SCAN supercells of the charged native defects, at one k-point, corrected for their size, and set against HSE06's band edges", "program": "VASP 6.6.1, with our DFT code for the band edges and the permittivity, and pydefect 0.10.1 for the correction", "known_error": "Where two crystals' limits differed by 0.75 eV or more, the one with the lower value had reached the higher measured carrier density in 26 of 26 p-type pairs, mostly against three oxides, and 36 of 47 n-type ones, and in wide gaps the limits can be too hopeful by 0.7 eV or more."}, "notes": ["The limits are from vacancies of Ga and S; interstitial Ga and S; the antisites S on Ga and Ga on S. Net charges are in brackets, with any spin. With its electrons paired, each is taken at its usual charges, or, if it has none, at growing charges of both signs, up to one that is too great for it, and beyond 4 only as far as its ions' full charges lead. Unpaired electrons are tried where one of those states has a level for them. A listed state needn't be the defect's stable one anywhere in the gap, and at a high charge may include carriers that the host traps beside it. The supercell has 50 atoms, and its images lie 9.7 Å apart. There, at one mean-value k-point, away from Γ, VASP relaxed 66 defect structures with PBEsol, and then, with r²SCAN, each defect's best at each charge that it held. A relaxation stops, often at its first step in the second functional, once it is predicted to gain under 4 meV more in the first or 8 meV in the second, and that gain is counted. One that runs out of steps may have up to 50 meV left. The size correction (after Kumagai and Oba) uses a static permittivity of 7.8 to 11.7 by axis.", "A limit is the Fermi level at which the first of these native defects costs nothing, and says nothing of whether a dopant dissolves or is shallow.", "The remaining notes are on the crystal's structure and ground state.", "The gap in r²SCAN is typically 20 to 30% too narrow, by our tests."], "caution": "Some of these results are doubtful; see the notes after them.", "values": {"host_band_gap_eV": 2.94, "p_type_limit_above_valence_band_eV": 0.15, "n_type_limit_below_conduction_band_eV": 0.21, "growth_for_these_limits": "the best for each doping", "are_only_lower_bounds": true}, "structure": {"cell": {"a": 11.254, "b": 6.459, "c": 7.059, "beta": 121.07}, "sites": [["Ga", "4a", 0, 0.0663, 0], ["Ga", "4a", 0.159, 0.4024, 0.4902], ["S", "4a", 0.0304, 0.4128, 0.1076], ["S", "4a", 0.202, 0.0894, 0.6343], ["S", "4a", 0.3631, 0.4129, 0.117]], "relaxed_in": "r²SCAN", "starting_structure": "a measured one from the Crystallography Open Database"}, "ground_state": {"method": "r²SCAN", "program": "our DFT code", "energy_above_hull_meV_per_atom": 0, "magnetic_order": "none"}, "notes_on_the_results": {"notes": ["Aligned by the mean electrostatic potential, HSE06's valence-band top lies 0.42 eV below r²SCAN's, and its conduction-band bottom 0.20 eV above r²SCAN's, whose gap is 2.33 eV with the supercell's settings. The chemical potentials are bounded by the crystal's competing phases, calculated in our DFT code with r²SCAN at 0 K. Any lower form of its own formula is ignored.", "p-type limit: 0.15 eV, counted from the valence-band top into the gap. With the Fermi level there, interstitial Ga (3+) costs nothing. The mean of this limit and that from DD-RSH-CAM's edge is too near zero to tell whether p-type doping is hindered. This is in the growth that favours p-type doping most, with chemical potentials, counted from the elements at 0 K, of −2.03 eV for Ga and 0.00 eV for S, in equilibrium with elemental S.", "In that growth, with the Fermi level at the valence-band top, the formation energies, in the order in which the donors would pin it, are −0.44 eV for interstitial Ga (3+), 0.64 eV for the S vacancy (2+), 1.05 eV for interstitial Ga (2+, spin 1/2), 1.60 eV for S on Ga (3+), 1.76 eV for Ga on S (3+), 3.17 eV for Ga on S (5+), 2.94 eV for Ga on S (4+, spin 1/2), 1.72 eV for S on Ga (2+, spin 1/2), 2.77 eV for Ga on S (2+, spin 1/2), 1.60 eV for S on Ga (+), 1.63 eV for the S vacancy (+, spin 1/2), 2.34 eV for interstitial Ga (+) and 2.88 eV for Ga on S (+). Where a defect costs more at a greater charge, by these energies it never takes that charge with the Fermi level in the gap. For a lower form of Ga on S (5+) there is only a rough estimate from PBEsol, by which it would pin the Fermi level later. Interstitial Ga (3+) has 4 S at 2.28 to 2.35 Å.", "n-type limit: 0.21 eV, counted from the conduction-band bottom into the gap. With the Fermi level there, the Ga vacancy (3−) costs nothing. This is in the growth that favours n-type doping most, with chemical potentials, counted from the elements at 0 K, of −0.60 eV for Ga and −0.95 eV for S, in equilibrium with solid GaS from the Materials Project.", "In that growth, with the Fermi level at the conduction-band bottom, the formation energies, in the order in which the acceptors would pin it, are −0.64 eV for the Ga vacancy (3−), −0.26 eV for the S vacancy (2−), 0.18 eV for the Ga vacancy (2−, spin 1/2), 0.21 eV for the S vacancy (−, spin 1/2), 1.26 eV for Ga on S (3−), 1.19 eV for interstitial S (2−), 1.84 eV for interstitial S (3−, spin 1/2), 1.50 eV for Ga on S (2−, spin 1/2), 1.22 eV for Ga on S (−) and 2.37 eV for interstitial S (−, spin 1/2). Where a defect costs more at a greater charge, by these energies it never takes that charge with the Fermi level in the gap. Around the Ga vacancy (3−), its 4 nearest S (at first 2.20 to 2.33 Å away) move about 0.05 Å inwards.", "HSE06 often falls short in a gap this wide. DD-RSH-CAM, a hybrid whose exact exchange follows the crystal's screening in r²SCAN, puts the band edges 3.5 eV apart, by our DFT code and without spin–orbit coupling. With its edges in place of HSE06's, the same defects would give a p-type limit of 0.43 eV and an n-type limit of 0.51 eV. In our tests on four oxides and nitrides, published n-type limits lay within about 0.2 eV of DD-RSH-CAM's, and three p-type ones between the two hybrids'.", "A separate study of the Ga vacancy found a state at a charge of −3 that isn't counted here. In the same growth it would put the n-type limit at 0.52 eV, so the one that is given may be too hopeful."]}, "run_times": {"this_property": ["Our DFT code, r²SCAN single point (10 atoms, 48 k-points): 10 s on 4 vCPUs (AMD EPYC).", "Our DFT code, HSE06 single point with band energies (10 atoms, 48 k-points, bands at 3 k-points): 65 s on 16 vCPUs (AMD EPYC).", "Our DFT code, r²SCAN single point with band energies (10 atoms, 100 k-points, bands at 4 k-points): 10 s on 4 vCPUs (AMD EPYC).", "Our DFT code, r²SCAN DFPT Γ-point phonons, permittivity and Born charges with their ground state (10 atoms, 72 k-points, further k-points of its own for the field's response): 42 s on 16 vCPUs (AMD EPYC).", "pydefect, finite-size charge corrections, 89 runs: 2 to 3 s each on 4 vCPUs, summing to 3.6 min.", "Our DFT code, r²SCAN DFPT permittivity and Born charges with their ground state (10 atoms, 72 k-points, further k-points of its own for the field's response): 23 s on 16 vCPUs (AMD EPYC).", "Our DFT code, RPA@r²SCAN dielectric matrix at one q-point with its ground state (10 atoms, 4 k-points, 917 empty bands, 150 eV screening cutoff): 17 s on 16 vCPUs (AMD EPYC).", "Our DFT code, DD-RSH-CAM single point (10 atoms, 48 k-points): 87 s on 16 vCPUs (Intel Xeon).", "Our DFT code, DD-RSH-CAM's screened stand-in single point with band energies (10 atoms, 48 k-points, bands at 3 k-points): 78 s on 16 vCPUs (AMD EPYC).", "Its runs, timed or not, include those on the perfect crystal, and any on an element, but not those behind its hull of competing phases."]}}